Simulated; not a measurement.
{"formula": "Mg8Pd2Cu", "space_group": "C2/m", "property": "plasma frequency and Fermi velocity", "method": {"name": "r²SCAN", "program": "The DFT code and BoltzTraP2 26.3.1", "known_error": "In our tests on 28 metals, its plasma frequencies missed the measured ones by 13% in the median and were mostly too high, most of all in the magnets Fe and FeSn, at 1.7 and 2.6 times the measured."}, "notes": ["BoltzTraP2 interpolated the bands from 2118 irreducible k-points. The sums over the Fermi surface are at 300 K, without spin–orbit coupling. The plasma frequency is Drude's, unscreened. All electrons are taken to have one mean free path λ, which isn't calculated. Correlations that make electrons heavier are left out."], "values": {"plasma_frequency_eV": 6.21, "rms_fermi_velocity_1e5_m_per_s": 9.04, "resistivity_times_mean_free_path_1e-16_ohm_m2": 12.1, "lowest_plasma_frequency_eV": 5.49, "highest_plasma_frequency_eV": 6.55, "resistivity_times_mean_free_path_along_best_axis_1e-16_ohm_m2": 11.0, "resistivity_times_mean_free_path_along_worst_axis_1e-16_ohm_m2": 15.3}, "structure": {"cell": {"a": 15.199, "b": 4.543, "c": 6.362, "beta": 110.93}, "sites": [["Mg", "4i", 0.1041, 0, 0.4423], ["Mg", "4i", 0.1647, 0, 0.938], ["Mg", "4i", 0.3097, 0, 0.7294], ["Mg", "4i", 0.4774, 0, 0.2294], ["Pd", "4i", 0.317, 0, 0.3168], ["Cu", "2a", 0, 0, 0]], "relaxed_in": "r²SCAN", "starting_structure": "a calculated one from the Alexandria database"}, "ground_state": {"method": "r²SCAN", "program": "dft", "energy_above_hull_meV_per_atom": 42, "magnetic_order": "none"}, "notes_on_the_results": {"notes": ["The plasma frequency is 6.55 eV at 13° from c, 6.53 along b and 5.49 at 13° from the normal to the bc plane, with a root mean square of 6.21. On their own k-mesh, these sums have 0.34 states per eV and atom at the Fermi level.", "The resistivity times λ is 15.3 × 10⁻¹⁶ Ω m² at 13° from the normal to the bc plane and 11.0 across that direction, with a harmonic mean of 12.1."]}, "run_times": {"this_property": ["r²SCAN single point with band energies, 8 runs (11 atoms, 243 k-points): from 11 s (bands at 112 k-points) to 24 s (bands at 1,059 k-points) on 16 vCPUs (AMD EPYC), summing to 2.2 min.", "BoltzTraP2, band interpolation and Boltzmann transport, 4 runs (11 atoms, 6 bands): from 9 s (112 irreducible k-points) to 27 s (2,118 irreducible k-points) on 4 vCPUs (Intel Xeon), summing to 60 s.", "Together these used 39 vCPU-minutes."]}}